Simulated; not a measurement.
{"formula": "Na3TcO5", "space_group": "P3_121", "property": "relaxed structure and formation energy", "method": {"name": "r²SCAN", "program": "dft", "known_error": "On oxides and halides in our tests, it missed measured formation enthalpies by 0.07 eV per atom and volumes by 1% on average. Its competing phases and elements may have used any of our builds. Put on one zero, their energies agreed within 0.13 meV per atom in nine of ten, but about one magnetic run in fifty ended in another state."}, "notes": ["A learned potential took the relaxation's first steps, and DFT finished it. No distortion of lower symmetry was looked for, except any that an order of spins or orbitals brings, so the crystal may be unstable against one.", "The hull is built from a list of measured and predicted phases of these elements, in the same method. Most of those were relaxed by a learned potential and then loosely by DFT, which in a few left the potential's cell as it was.", "In our tests the cohesive energies of 22 transition metals missed by 0.4 eV per atom on average, and a compound carries its elements' errors in proportion.", "The density takes Tc's mass number as 98.", "A label such as Na1 counts that element's sites, in the structure's order.", "The formation energy is relative to bcc Na, hcp Tc and O₂ molecules.", "Our list of phases has no other structure of this formula, so none was compared.", "Technetium has no stable isotope, so this crystal is radioactive.", "The gap in r²SCAN is typically 20 to 30% too narrow, by our tests."], "values": {"formation_energy_eV_per_atom": -1.768, "energy_above_hull_meV_per_atom": 0, "cohesive_energy_eV_per_atom": 4.4, "band_gap_eV": 1.98, "gap_is_direct": false, "least_direct_gap_eV": 2.0, "density_g_per_cm3": 3.5, "volume_Å3_per_atom": 13.0, "magnetic_order": "none", "dimensions_of_bonding": 3, "is_polar": false, "nearest_neighbours_Å": {"Tc–O": 1.76, "Na–O": 2.29}, "neighbours": {"Na1": "6 O (2 at 2.31, 2 at 2.32 and 2 at 2.75 Å)", "Na2": "7 O (5 at 2.29 to 2.46 and 2 at 2.81 to 3.06 Å) [1 more O at 3.24 Å]", "Tc": "5 O (1 at 1.76, 2 at 1.80 and 2 at 1.83 Å)", "O1": "1 Tc at 1.76 Å and 4 Na (2 at 2.36 and 2 at 2.75 Å)", "O2": "1 Tc at 1.83 Å and 5 Na (3 at 2.32 to 2.46 and 2 at 2.81 to 3.06 Å)", "O3": "1 Tc at 1.80 Å and 3 Na (1 at 2.29, 1 at 2.31 and 1 at 2.33 Å)"}, "shortest_distances_of_other_pairs_Å": {"Na–Tc": 3.16, "Na–Na": 3.26}, "lowest_mixture_of_other_formulas": [{"formula": "Na5TcO6", "space_group": "C2/m", "share_of_atoms": 0.667, "formation_energy_eV_per_atom": -1.744, "structure_is_by_analogy": true}, {"formula": "NaTcO4", "space_group": "I4_1/a", "share_of_atoms": 0.333, "formation_energy_eV_per_atom": -1.777, "structure_is_by_analogy": true}], "energy_above_that_mixture_meV_per_atom": -13}, "structure": {"cell": {"a": 5.473, "c": 13.531}, "sites": [["Na", "3a", 0.2753, 0, "1/3"], ["Na", "6c", 0.0779, 0.3781, 0.9176], ["Tc", "3b", 0.3791, 0, "5/6"], ["O", "3b", 0.7012, 0, "5/6"], ["O", "6c", 0.1649, 0.6625, 0.7705], ["O", "6c", 0.1639, 0.8361, 0.9407]], "relaxed_in": "r²SCAN", "before_relaxation": {"source": "a guess, made by putting other elements into another crystal's structure, and relaxing or resizing it with learned potentials", "space_group": "P3_121", "cell": {"a": 5.487, "c": 13.56}, "sites": [["Na", "3a", 0.2815, 0, "1/3"], ["Na", "6c", 0.0701, 0.3786, 0.9176], ["Tc", "3b", 0.3704, 0, "5/6"], ["O", "3b", 0.691, 0, "5/6"], ["O", "6c", 0.149, 0.6655, 0.7709], ["O", "6c", 0.1605, 0.8332, 0.9418]]}}, "notes_on_the_results": {"notes": ["Through its 6 O, Na1 shares edges with 8 Na, and corners with 2 Na (Na–O–Na 143°) and 6 Tc. Through its 7 O, Na2 shares edges with 9 Na and 3 Tc, and corners with 5 Na and 1 Tc. Through its 5 O, Tc shares edges with 6 Na, and corners with 8 Na.", "The relaxed crystal is itself among the listed phases, one built by analogy.", "No moments survive from a start with parallel spins.", "The band gap is indirect, from a point near k = (0.03, 0.25, 0.44) to M. The least direct gap lies at L. Here k is in the reciprocal axes of the conventional cell."]}, "run_times": {"relaxation_and_ground_state": ["The learned potential PET-MAD, first guess at the structure, which DFT may not use (27 atoms): 17 s on 4 vCPUs (Intel Xeon).", "r²SCAN single point (27 atoms, 36 k-points, spin-polarised): 22 s on 4 vCPUs (Intel Xeon).", "r²SCAN single point (27 atoms, 144 k-points): 10 s on 16 vCPUs (Intel Xeon).", "r²SCAN relaxation (27 atoms, 36 k-points, 6 steps): 10 s on 16 vCPUs (AMD EPYC).", "r²SCAN single point with band energies, 2 runs (27 atoms, 36 k-points): 20 s (bands at 44 k-points) and 28 s (bands at 34 k-points) on 16 vCPUs (Intel Xeon).", "Together these used 21 vCPU-minutes."]}}